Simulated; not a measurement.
{"property": "capture of carriers at a defect's level", "host": "4H-SiC", "formula": "SiC", "space_group": "P6_3mc", "defect": "As on a site of Si next to an interstitial C", "symbol": "As_Si–C_i", "level": "(+3/+2)", "lies_on": "the hexagonal site of Si", "method": "Every value is calculated by DFT, and not measured, in our plane-wave PAW DFT code. Each is under its method's name: the screened hybrid HSE06; DD-r²SCAN, which is r²SCAN with a share of 1/ε∞ = 0.151 of unscreened exact exchange; the middle-range hybrid HISS; or plain r²SCAN, whose gap is too narrow. The cell has 160 sites, on r²SCAN's lattice, with a shifted 2×2×2 k-mesh and smooth cutoffs centred on 390 eV (HSE06, DD-r²SCAN, HISS and r²SCAN). Each charge's start came from a search of many sites, shapes and spins in r²SCAN and HSE06, on an earlier build. HSE06 relaxed those starts. To find two states that a downhill path joins, one charge's structure is then given the other charge and relaxed. Each method relaxed both states at those spins, and followed each along the line through the minima, with closed shells kept unpolarised. Lower electronic states were searched for at both minima's structures, and not at the other points. The points take a looser SCF tolerance than the default, which moved a test's energy by under 0.2 meV. Where the carrier leaves its orbital on the defect, the difference of the two curves is extended as a straight line. Levels have Kumagai and Oba's correction (Phys. Rev. B 89, 195205), and count from that method's own band edges. The ions beyond the cell are added, as a second vibration that a point charge displaces, to the relaxation energies, Huang–Rhys factors, light, barriers and cross-sections. Cross-sections follow Alkauskas, Yan and Van de Walle (Phys. Rev. B 90, 075202), on each method's anharmonic curves. All take HSE06's electron–phonon coupling with the bands within 26 meV of the edge, uncorrected for the cell's charge, and a point charge's Sommerfeld factor at HSE06's harmonic mean mass. That analysis is by our own code. There is no spin–orbit coupling, dispersion term, vibrational entropy or narrowing of the gap by vibrations.", "lab_check": {"result": "This kind missed most of the marks that were set before it was compared with measurements. Only its levels passed. The figures are HSE06's, mostly for Si, Ge and GaN, and no gate oxide or silicon nitride was checked.", "levels": "Passed in HSE06 and DD-r²SCAN, and missed in the other two. 55 of 57 were found, and missed by 0.13 eV on average (10% of the gap), and by up to 0.67. DD-r²SCAN's missed by 0.13, HISS's by 0.18 and r²SCAN's by 0.28. Differences within a host missed by 0.14 eV, which is 90% of their mean size, though those over 0.2 eV had the right sign in 93% of pairs. The only three in oxides (Ga₂O₃ and ZnO) were all about 0.4 eV too shallow (34 to 71% of their depth). HSE06's gaps of GaN and AlN are 8% too narrow, and the other hybrids' 5 to 16% too wide. Oxides' gaps may be further off.", "relaxation_energies": "Missed. 20 were too large by 0.17 eV on average (53% of the measured mean), as an offset and not a factor, and the other hybrids' were larger still. In GaN about 0.07 eV of that comes from how the measured ones are defined. Changes within a host were good to 28%, and those over 0.1 eV had the right sign in 96% of pairs. Ten phonon energies were 37% too low, largely as they leave out the ions beyond the cell.", "light": "Missed. All 16 energies were too low, by 0.45 eV on average (17%; DD-r²SCAN's missed by 12% and HISS's by 11%) and by up to 1.3 in ZnO, though changes over 0.2 eV within a host all had the right sign. Ten widths in GaN were within 11% on average, but their order was unreliable.", "cross_sections": "Missed badly. 30 of 44 got a value. The 16 that release under three times their relaxation energy were off by a median factor of 10, and by up to 10⁵. The other 14 were off by a median factor of about 6,000, and by up to 10¹⁰ or more, nearly all too low, as were all 7 at attractive centres.", "barriers": "Missed. The cross-sections' own had a value for only 11, which missed by 0.02 eV on average, or as much as their size. Of the 16 classical barriers on the curves, 8 were under 0.1 eV, and the rest were 0.12 to 2.3 eV. So a high barrier or a small cross-section here doesn't show that the real capture is slow."}, "known_error": "A random sample, of 69 levels of 25 defects, was repeated in HSE06 in a cell about twice as large, at one k-point. In gaps over 2 eV the levels moved by 0.3% of the gap on average, the relaxation energies by 1.5% of their mean and the barriers by 5% of theirs. In narrower gaps those were 1.3%, 7% and 27%, the last mostly in a few cases. Cross-sections typically moved under twofold, but at worst by over 10⁵ (in Ge). By the later, fuller set of those repeats, about one in nine distances between the minima, and one in seven Huang–Rhys factors, moved by 10% or more. Searching 26 crossings in all coordinates changed their barriers by about 20% of their mean, and lowered 5 by over 0.1 eV. In a small cell, VASP's HSE06 repeated 172 sums of the two relaxation energies to 0.3% of their mean in the wider gaps, and to 0.5% in the narrower. In one more it ended in another electronic state, and was 55% higher. A barrier that rests on an extended curve is rough. Searching 61 defects again, with three times the random moves, found a lower state at 7 of their 183 stable charges (4%).", "definitions": "Q is the mass-weighted distance along the straight line from the higher charge's minimum (x = 0) to the lower's (x = 1). A charge's relaxation energy is its energy at the other's structure above its own minimum. Its phonon energy is from the cell's curvature along Q about that minimum, and its Huang–Rhys factor counts the phonons in its relaxation. A barrier on the curves is the least classical energy at which the two states meet, with the carrier at its band's edge. Tunnelling or a crossing off the line can make a real activation energy far lower, and a repulsive centre's field adds to it. Marcus's is (released − λ)²/4λ, for the mean relaxation energy λ, where the two are within twofold. A capture is inverted if it releases more than the final charge's relaxation energy. Light's energies are vertical ones, between the level and that band's edge. They're given where they lie in the gap and both charges keep the carrier on the defect, and don't show that it glows. A width is at half height, for a Gaussian. It takes one vibration along the line for all those in the cell, and so is narrower than they would give wherever soft and stiff ones both take part. A cross-section is for direct capture by many phonons alone, into one final structure, and is the coefficient over √(3kT/m), with the density-of-states mass. It leaves out capture through excited or hydrogen-like states, other vibrations, Auger capture and light, so a real one can be far larger. The carrier is taken to be in its band, though many oxides trap holes by themselves. A host's atom between the sites, with an empty site beside it, has sometimes just swung aside by about 1 Å, with its bonds whole. A small v is a vacancy.", "notes_with_values_in_HSE06_unless_they_name_another_method": ["Some of these results are doubtful; see the notes after them."], "band_gap_eV": {"HSE06": 3.14, "DD-r²SCAN": 3.5, "HISS": 3.68, "r²SCAN": 2.61}, "level_above_valence_band_eV": {"HSE06": 0.24, "DD-r²SCAN": 0.29, "HISS": 0.36, "r²SCAN": -0.1}, "distance_between_the_minima_u½Å": {"HSE06": 0.92, "DD-r²SCAN": 0.76, "HISS": 0.83, "r²SCAN": 0.71}, "longest_move_of_an_atom_Å": {"HSE06": 0.07, "DD-r²SCAN": 0.06, "HISS": 0.07, "r²SCAN": 0.06}, "part_of_each_relaxation_energy_from_ions_beyond_the_cell_eV": 0.09, "states": [{"charge": 3, "net_spin_μB": 0, "structure_in_HSE06": "One As lies 0.31 Å from a 4-fold site of Si, with 4 C at 1.88 to 1.92 Å. One C lies 0.67 Å from a 4-fold site of C, with 1 C at 1.26 Å and 2 Si at 1.89 Å. Those two atoms are 2.68 Å apart. Of the host's other atoms, these have drawn apart: Si–C from 1.89 to 2.61 Å and Si–C from 1.89 to 2.61 Å.", "relaxation_energy_eV": {"HSE06": 0.41, "DD-r²SCAN": 0.37, "HISS": 0.43, "r²SCAN": 0.32}, "phonon_energy_meV": {"HSE06": 56, "DD-r²SCAN": 63, "HISS": 64, "r²SCAN": 61}, "Huang_Rhys_factor": {"HSE06": 6.4, "DD-r²SCAN": 5.2, "HISS": 6.0, "r²SCAN": 4.5}}, {"charge": 2, "net_spin_μB": 1, "structure_in_HSE06": "One As lies on a 4-fold site of Si, with 4 C at 1.88 to 1.92 Å. One C lies 0.70 Å from a 4-fold site of C, with 1 C at 1.30 Å and 2 Si at 1.84 Å. Those two atoms are 2.64 Å apart. Of the host's other atoms, these have drawn apart: Si–C from 1.89 to 2.61 Å and Si–C from 1.89 to 2.58 Å.", "relaxation_energy_eV": {"HSE06": 0.39, "DD-r²SCAN": 0.39, "HISS": 0.46, "r²SCAN": 0.33}, "phonon_energy_meV": {"HSE06": 56, "DD-r²SCAN": 67, "HISS": 69, "r²SCAN": 64}, "Huang_Rhys_factor": {"HSE06": 6.1, "DD-r²SCAN": 5.3, "HISS": 6.1, "r²SCAN": 4.5}}], "electron_capture": {"reaction": "As_Si–C_i(+3) + e⁻ → As_Si–C_i(+2)", "centre": "attractive", "energy_released_eV": {"HSE06": 2.9, "DD-r²SCAN": 3.21, "HISS": 3.32, "r²SCAN": 2.7}, "barrier_rests_on_an_extended_curve_in": "HSE06, DD-r²SCAN, HISS and r²SCAN", "barrier_on_the_curves_eV": {"HSE06": "over 2.5", "DD-r²SCAN": "over 2.5", "HISS": "over 2.5", "r²SCAN": "over 2.5"}, "Marcus's_barrier_eV": {"HSE06": "over 2.5", "DD-r²SCAN": "over 2.5", "HISS": "over 2.5", "r²SCAN": "over 2.5"}, "emitted_light_eV": {"HSE06": 2.51, "DD-r²SCAN": 2.82, "HISS": 2.87, "r²SCAN": 2.37}, "its_width_at_0_K_eV": {"DD-r²SCAN": 0.41, "HISS": 0.44}, "doubts_on_the_cross_section": "In HSE06 the capture releases over three times its relaxation energy, where one vibration gives far too little, and other routes usually take over. An attractive centre often captures much faster through its hydrogen-like states.", "direct_multiphonon_cross_section_at_300_K_cm²": {"HSE06": "under 1e-24", "DD-r²SCAN": "under 1e-24", "HISS": "under 1e-24", "r²SCAN": "under 1e-24"}, "in_HSE06": {"coupling_eV_per_u½Å": 0.073, "coupling_taken_at": "As_Si–C_i(+2)", "Sommerfeld_factor_at_300_K": 28.0}}, "hole_capture": {"reaction": "As_Si–C_i(+2) + h⁺ → As_Si–C_i(+3)", "centre": "repulsive", "energy_released_eV": {"HSE06": 0.24, "DD-r²SCAN": 0.29, "HISS": 0.36, "r²SCAN": -0.1}, "barrier_on_the_curves_eV": {"HSE06": 0.02, "DD-r²SCAN": 0.0, "HISS": 0.0}, "Marcus's_barrier_eV": {"HSE06": 0.02, "DD-r²SCAN": 0.01, "HISS": 0.0, "r²SCAN": 0.14}, "absorbed_light_that_frees_the_carrier_eV": {"HSE06": 0.63, "DD-r²SCAN": 0.68, "HISS": 0.82, "r²SCAN": 0.24}, "doubts_on_the_cross_section": "A point charge overstates the repulsion of so heavy or weakly screened a carrier.", "direct_multiphonon_cross_section_at_300_K_cm²": {"HSE06": 3.2e-21, "DD-r²SCAN": 3.6e-21, "HISS": 4e-21, "r²SCAN": 9.2e-24}, "its_range_among_the_hybrids_in_decades": 0.1, "in_HSE06": {"coupling_eV_per_u½Å": 0.0093, "coupling_taken_at": "As_Si–C_i(+3)", "Sommerfeld_factor_at_300_K": 2.2e-05, "coefficient_at_300_K_cm³_per_s": 2.9e-14, "cross_section_cm²": {"150 K": 1.3e-22, "450 K": 1.3e-20}, "its_activation_energy_near_300_K_eV": 0.1}}, "agreement_between_methods": {"the_level_lies": {"in the gap's lower half": "HSE06, DD-r²SCAN and HISS", "outside the gap": "r²SCAN"}, "the_lower_barrier_on_the_curves_is": {"the hole's": "HSE06, DD-r²SCAN, HISS and r²SCAN"}, "the_electron's_capture_is": {"inverted": "HSE06, DD-r²SCAN, HISS and r²SCAN"}, "the_hole's_capture_is": {"not inverted": "HSE06, DD-r²SCAN, HISS and r²SCAN"}, "range_of_λ_among_the_hybrids_as_percent_of_its_mean": 15}, "atoms_in_HSE06": {"orbital_that_takes_the_carrier": "By Löwdin's projections at x = 0.5 and one k-point, which can make like atoms differ, it has 51% on C1 (mostly p), 8% on As1 (mostly p) and 6% on C2 (mostly p), and 4% on the half of the atoms that is furthest from the defect.", "bonds_and_near_distances_that_change_most_Å_from_+3_to_+2": ["Si3–C2 1.922 → 1.850", "Si2–C1 1.892 → 1.837", "Si1–C1 1.892 → 1.840", "C2–C1 1.261 → 1.300", "C2–As1 1.915 → 1.883", "Si4–C6 1.907 → 1.880"], "columns": "atom | place at x = 0, in Å from the defect's middle | move to x = 1, in Å | moments at x = 0 and 1, in μB | Bader charges likewise", "nearest_atoms": ["C1 | -1.15 -0.67 -0.16 | 0.01 0.00 0.06 | 0.00 0.42 | -0.93 -1.18", "As1 | 1.15 0.67 0.16 | 0.00 -0.03 -0.03 | 0.00 0.07 | 1.50 1.47", "C2 | -0.25 -0.14 -0.87 | 0.00 0.02 -0.01 | 0.00 0.10 | -0.79 -0.96", "C3 | 2.54 -0.40 -0.53 | 0.04 -0.01 0.00 | 0.00 0.02 | -2.28 -2.33", "C4 | 0.92 2.40 -0.53 | 0.01 0.00 0.00 | 0.00 0.00 | -2.28 -2.32", "Si1 | -2.49 0.61 0.26 | 0.01 -0.04 -0.02 | 0.00 0.04 | 2.87 2.88", "Si2 | -0.71 -2.46 0.26 | 0.00 0.05 0.03 | 0.00 0.04 | 2.87 2.88", "C5 | 0.90 0.52 2.04 | 0.00 -0.01 -0.02 | 0.00 0.00 | -2.27 -2.30", "Si3 | -0.61 -0.35 -2.75 | 0.01 0.04 0.06 | 0.00 0.04 | 2.88 2.90", "C6 | -0.65 1.46 -3.06 | 0.00 0.03 -0.03 | 0.00 0.02 | -2.82 -2.85", "Si4 | -0.65 1.43 -4.97 | 0.00 0.01 -0.01 | 0.00 0.01 | 2.86 2.87"]}, "curves_in_HSE06": {"columns": "x | Q in u½Å | the cell's energy in eV above its own minimum, of As_Si–C_i(+3) | of As_Si–C_i(+2). Brackets mark a point that the curve leaves out, as one charge's electrons are changing their state there or before it, and a dash one that wasn't obtained.", "points": ["-2.93 | -2.71 | 2.589 | (4.164)", "-2.13 | -1.97 | 1.393 | 2.728", "-1.39 | -1.28 | 0.596 | 1.626", "-0.67 | -0.61 | 0.139 | 0.815", "0.00 | 0.00 | 0.000 | 0.303", "0.25 | 0.23 | 0.020 | 0.173", "0.50 | 0.46 | 0.079 | 0.078", "0.75 | 0.69 | 0.178 | 0.020", "1.00 | 0.92 | 0.317 | 0.000", "1.67 | 1.54 | 0.880 | 0.149", "2.33 | 2.15 | 1.705 | 0.612", "2.99 | 2.76 | (2.748) | 1.407", "3.68 | 3.40 | (3.993) | 2.604"]}, "host_crystal": {"primitive_cell_Å": ["3.0779 0.0000 0.0000", "-1.5390 2.6655 0.0000", "0.0000 0.0000 10.0772"], "supercell_matrix": [[0, 4, 0], [2, -1, -1], [-5, -2, 0]], "nearest_image_Å": 12.3, "means_over_directions_in_r²SCAN": {"optical_permittivity": 6.64, "static_permittivity": 10.0, "mean_longitudinal_optical_phonon_meV": 121}, "masses_of_one_band_and_valley_in_HSE06": {"electron": {"density_of_states": 0.35, "harmonic_mean": 0.34}, "hole": {"density_of_states": 1.6, "harmonic_mean": 0.68}}}, "notes_on_the_results": {"notes_with_values_in_HSE06_unless_they_name_another_method": ["This As_Si–C_i(+3) lies 0.14 eV above the lowest that was found at that charge, and so is metastable. The level between the two charges' lowest states is at 0.38 eV from the valence band's edge.", "In the search for starts this pair at +3 and +2 lay above its separated parts at every Fermi level, so there it isn't bound, and would last only while they can't move.", "In r²SCAN the level lies outside the gap, so one of the two charges would give up its carrier to a band."]}, "run_times": ["HSE06 relaxation and search for lower electronic states in our DFT code, 4 runs (161 atoms): 22 to 36 s each on one H100.", "HSE06 in our DFT code: both charges' relaxations, the points of both curves, and the searches for lower electronic states (161 atoms): 203 s on one H100.", "HSE06 relaxation of the perfect supercell, and band edges in the primitive cell, in our DFT code (160 atoms): 12 s on one H200.", "HSE06 electron–phonon couplings with the band edges in our DFT code (161 atoms): 129 s on one H100.", "DD-r²SCAN in our DFT code: both charges' relaxations, the points of both curves, and the searches for lower electronic states (161 atoms): 216 s on one H100.", "DD-r²SCAN relaxation of the perfect supercell, and band edges in the primitive cell, in our DFT code (160 atoms): 15 s on one H100.", "HISS in our DFT code: both charges' relaxations, the points of both curves, and the searches for lower electronic states (161 atoms): 237 s on one H100.", "HISS relaxation of the perfect supercell, and band edges in the primitive cell, in our DFT code (160 atoms): 33 s on one H200.", "r²SCAN in our DFT code: both charges' relaxations, the points of both curves, and the searches for lower electronic states (161 atoms): 1,045 s on 32 vCPUs (Intel Xeon 6975P-C).", "r²SCAN relaxation of the perfect supercell, and band edges in the primitive cell, in our DFT code (160 atoms): 17 s on 32 vCPUs (AMD EPYC)."]}